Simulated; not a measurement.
{"property": "capture of carriers at a defect's level", "host": "monoclinic HfO₂", "formula": "HfO2", "space_group": "P2_1/c", "defect": "N on a site of O next to Y on a site of Hf", "symbol": "N_O–Y_Hf", "level": "(+3/+2)", "lies_on": "site 2 of O's 2 kinds (3 Hf at a mean 2.08 Å in the crystal)", "method": "Every value is calculated by DFT, and not measured, in our plane-wave PAW DFT code. Each is under its method's name: the screened hybrid HSE06; DD-r²SCAN, which is r²SCAN with a share of 1/ε∞ = 0.22 of unscreened exact exchange; the middle-range hybrid HISS; or plain r²SCAN, whose gap is too narrow. The cell has 144 sites, on r²SCAN's lattice, with one mean-value k-point and smooth cutoffs centred on 510 eV (HSE06 and HISS) and 540 eV (DD-r²SCAN and r²SCAN). Each charge's start came from a search of many sites, shapes and spins in r²SCAN and HSE06, on an earlier build. HSE06 relaxed those starts. To find two states that a downhill path joins, one charge's structure is then given the other charge and relaxed. Each method relaxed both states at those spins, and followed each along the line through the minima, with closed shells kept unpolarised. Lower electronic states were searched for at both minima's structures, and not at the other points. The points take a looser SCF tolerance than the default, which moved a test's energy by under 0.2 meV. Where the carrier leaves its orbital on the defect, the difference of the two curves is extended as a straight line. Levels have Kumagai and Oba's correction (Phys. Rev. B 89, 195205), and count from that method's own band edges. The ions beyond the cell are added, as a second vibration that a point charge displaces, to the relaxation energies, Huang–Rhys factors, light, barriers and cross-sections. Cross-sections follow Alkauskas, Yan and Van de Walle (Phys. Rev. B 90, 075202), on each method's anharmonic curves. All take HSE06's electron–phonon coupling with the bands within 26 meV of the edge, uncorrected for the cell's charge, and a point charge's Sommerfeld factor at HSE06's harmonic mean mass. That analysis is by our own code. There is no spin–orbit coupling, dispersion term, vibrational entropy or narrowing of the gap by vibrations.", "lab_check": {"result": "This kind missed most of the marks that were set before it was compared with measurements. Only its levels passed. The figures are HSE06's, mostly for Si, Ge and GaN, and no gate oxide or silicon nitride was checked.", "levels": "Passed in HSE06 and DD-r²SCAN, and missed in the other two. 55 of 57 were found, and missed by 0.13 eV on average (10% of the gap), and by up to 0.67. DD-r²SCAN's missed by 0.13, HISS's by 0.18 and r²SCAN's by 0.28. Differences within a host missed by 0.14 eV, which is 90% of their mean size, though those over 0.2 eV had the right sign in 93% of pairs. The only three in oxides (Ga₂O₃ and ZnO) were all about 0.4 eV too shallow (34 to 71% of their depth). HSE06's gaps of GaN and AlN are 8% too narrow, and the other hybrids' 5 to 16% too wide. Oxides' gaps may be further off.", "relaxation_energies": "Missed. 20 were too large by 0.17 eV on average (53% of the measured mean), as an offset and not a factor, and the other hybrids' were larger still. In GaN about 0.07 eV of that comes from how the measured ones are defined. Changes within a host were good to 28%, and those over 0.1 eV had the right sign in 96% of pairs. Ten phonon energies were 37% too low, largely as they leave out the ions beyond the cell.", "light": "Missed. All 16 energies were too low, by 0.45 eV on average (17%; DD-r²SCAN's missed by 12% and HISS's by 11%) and by up to 1.3 in ZnO, though changes over 0.2 eV within a host all had the right sign. Ten widths in GaN were within 11% on average, but their order was unreliable.", "cross_sections": "Missed badly. 30 of 44 got a value. The 16 that release under three times their relaxation energy were off by a median factor of 10, and by up to 10⁵. The other 14 were off by a median factor of about 6,000, and by up to 10¹⁰ or more, nearly all too low, as were all 7 at attractive centres.", "barriers": "Missed. The cross-sections' own had a value for only 11, which missed by 0.02 eV on average, or as much as their size. Of the 16 classical barriers on the curves, 8 were under 0.1 eV, and the rest were 0.12 to 2.3 eV. So a high barrier or a small cross-section here doesn't show that the real capture is slow."}, "known_error": "A random sample, of 69 levels of 25 defects, was repeated in HSE06 in a cell about twice as large, at one k-point. In gaps over 2 eV the levels moved by 0.3% of the gap on average, the relaxation energies by 1.5% of their mean and the barriers by 5% of theirs. In narrower gaps those were 1.3%, 7% and 27%, the last mostly in a few cases. Cross-sections typically moved under twofold, but at worst by over 10⁵ (in Ge). By the later, fuller set of those repeats, about one in nine distances between the minima, and one in seven Huang–Rhys factors, moved by 10% or more. Searching 26 crossings in all coordinates changed their barriers by about 20% of their mean, and lowered 5 by over 0.1 eV. In a small cell, VASP's HSE06 repeated 172 sums of the two relaxation energies to 0.3% of their mean in the wider gaps, and to 0.5% in the narrower. In one more it ended in another electronic state, and was 55% higher. A barrier that rests on an extended curve is rough. Searching 61 defects again, with three times the random moves, found a lower state at 7 of their 183 stable charges (4%).", "definitions": "Q is the mass-weighted distance along the straight line from the higher charge's minimum (x = 0) to the lower's (x = 1). A charge's relaxation energy is its energy at the other's structure above its own minimum. Its phonon energy is from the cell's curvature along Q about that minimum, and its Huang–Rhys factor counts the phonons in its relaxation. A barrier on the curves is the least classical energy at which the two states meet, with the carrier at its band's edge. Tunnelling or a crossing off the line can make a real activation energy far lower, and a repulsive centre's field adds to it. Marcus's is (released − λ)²/4λ, for the mean relaxation energy λ, where the two are within twofold. A capture is inverted if it releases more than the final charge's relaxation energy. Light's energies are vertical ones, between the level and that band's edge. They're given where they lie in the gap and both charges keep the carrier on the defect, and don't show that it glows. A width is at half height, for a Gaussian. It takes one vibration along the line for all those in the cell, and so is narrower than they would give wherever soft and stiff ones both take part. A cross-section is for direct capture by many phonons alone, into one final structure, and is the coefficient over √(3kT/m), with the density-of-states mass. It leaves out capture through excited or hydrogen-like states, other vibrations, Auger capture and light, so a real one can be far larger. The carrier is taken to be in its band, though many oxides trap holes by themselves. A host's atom between the sites, with an empty site beside it, has sometimes just swung aside by about 1 Å, with its bonds whole. A small v is a vacancy.", "notes_with_values_in_HSE06_unless_they_name_another_method": ["In this host HSE06 traps a hole with no defect, about 0.11 eV from its band's edge. So a defect binds one only by as much as its level is deeper than that.", "Some of these results are doubtful; see the notes after them."], "band_gap_eV": {"HSE06": 5.72, "DD-r²SCAN": 6.58, "HISS": 6.58, "r²SCAN": 4.59}, "level_above_valence_band_eV": {"HSE06": 1.84, "DD-r²SCAN": 2.31, "HISS": 2.44, "r²SCAN": 1.04}, "distance_between_the_minima_u½Å": {"HSE06": 3.3, "DD-r²SCAN": 3.29, "HISS": 3.32, "r²SCAN": 3.22}, "longest_move_of_an_atom_Å": {"HSE06": 0.32, "DD-r²SCAN": 0.33, "HISS": 0.32, "r²SCAN": 0.32}, "part_of_each_relaxation_energy_from_ions_beyond_the_cell_eV": 0.28, "states": [{"charge": 3, "net_spin_μB": 1, "structure_in_HSE06": "One N lies between the sites, with 2 O at 1.33 to 1.36 Å, 2 Hf at 2.47 to 2.58 Å and 1 Y at 2.95 Å. One Y lies on a 7-fold site of Hf, with 6 O at 2.10 to 2.30 Å and 1 N at 2.95 Å. A 3-fold site of O is empty, 2.19 Å from the N and 2.32 Å from the Y. Those two atoms are 2.95 Å apart.", "relaxation_is_a_rough_one_from_an_extended_curve_in": "r²SCAN", "relaxation_energy_eV": {"HSE06": 1.75, "DD-r²SCAN": 1.84, "HISS": 1.92, "r²SCAN": 1.59}, "phonon_energy_meV": {"HSE06": 31, "DD-r²SCAN": 32, "HISS": 32, "r²SCAN": 30}, "Huang_Rhys_factor": {"HSE06": 51.0, "DD-r²SCAN": 52.0, "HISS": 54.0, "r²SCAN": 47.0}}, {"charge": 2, "net_spin_μB": 0, "structure_in_HSE06": "One N lies between the sites, with 2 O at 1.45 Å, 2 Hf at 2.19 to 2.55 Å and 1 Y at 3.02 Å. One Y lies on a 7-fold site of Hf, with 6 O at 2.12 to 2.30 Å and 1 N at 3.02 Å. A 3-fold site of O is empty, 2.17 Å from the N and 2.30 Å from the Y. Those two atoms are 3.02 Å apart.", "relaxation_energy_eV": {"HSE06": 1.78, "DD-r²SCAN": 1.82, "HISS": 1.86, "r²SCAN": 1.67}, "phonon_energy_meV": {"HSE06": 44, "DD-r²SCAN": 45, "HISS": 46, "r²SCAN": 43}, "Huang_Rhys_factor": {"HSE06": 37.0, "DD-r²SCAN": 38.0, "HISS": 38.0, "r²SCAN": 36.0}}], "electron_capture": {"reaction": "N_O–Y_Hf(+3) + e⁻ → N_O–Y_Hf(+2)", "centre": "attractive", "energy_released_eV": {"HSE06": 3.88, "DD-r²SCAN": 4.27, "HISS": 4.14, "r²SCAN": 3.55}, "barrier_on_the_curves_eV": {"HSE06": "not found, as the level stops moving", "DD-r²SCAN": "not found, as the level stops moving", "HISS": "not found, as the level stops moving", "r²SCAN": "not found, as the level stops moving"}, "Marcus's_barrier_eV": {"HSE06": 0.63, "DD-r²SCAN": 0.81, "HISS": 0.67, "r²SCAN": 0.56}, "emitted_light_eV": {"HSE06": 2.1, "DD-r²SCAN": 2.45, "HISS": 2.28, "r²SCAN": 1.88}, "its_width_at_0_K_eV": {"HSE06": 0.5, "DD-r²SCAN": 0.51, "HISS": 0.51, "r²SCAN": 0.5}, "absorbed_light_that_frees_the_carrier_eV": {"HSE06": 5.63, "DD-r²SCAN": 6.1, "HISS": 6.06}, "no_cross_section": "The curves give none."}, "hole_capture": {"reaction": "N_O–Y_Hf(+2) + h⁺ → N_O–Y_Hf(+3)", "centre": "repulsive", "energy_released_eV": {"HSE06": 1.84, "DD-r²SCAN": 2.31, "HISS": 2.44, "r²SCAN": 1.04}, "barrier_rests_on_an_extended_curve_in": "HSE06 and r²SCAN", "barrier_on_the_curves_eV": {"HSE06": 0.0, "DD-r²SCAN": 0.04, "HISS": 0.05, "r²SCAN": 0.06}, "Marcus's_barrier_eV": {"HSE06": 0.0, "DD-r²SCAN": 0.03, "HISS": 0.04, "r²SCAN": 0.05}, "emitted_light_eV": {"HSE06": 0.09, "DD-r²SCAN": 0.48, "HISS": 0.52}, "absorbed_light_that_frees_the_carrier_eV": {"HSE06": 3.62, "DD-r²SCAN": 4.13, "HISS": 4.29, "r²SCAN": 2.71}, "no_cross_section": "No usable electron–phonon coupling was obtained."}, "agreement_between_methods": {"the_level_lies": {"in the gap's lower half": "HSE06, DD-r²SCAN, HISS and r²SCAN"}, "the_electron's_capture_is": {"inverted": "HSE06, DD-r²SCAN, HISS and r²SCAN"}, "the_hole's_capture_is": {"inverted": "HSE06, DD-r²SCAN and HISS", "not inverted": "r²SCAN"}, "range_of_λ_among_the_hybrids_as_percent_of_its_mean": 7}, "atoms_in_HSE06": {"orbital_that_takes_the_carrier": "By Löwdin's projections at x = 0.5 and one k-point, which can make like atoms differ, it has 54% on N1 (mostly p), 13% on O1 (mostly p), 11% on O2 (mostly p) and 7% on Hf3 (mostly d), and 1% on the half of the atoms that is furthest from the defect.", "bonds_and_near_distances_that_change_most_Å_from_+3_to_+2": ["Hf3–N1 2.577 → 2.187", "Hf6–O1 2.489 → 2.304", "Hf5–N1 3.212 → 3.041", "Hf4–O2 2.310 → 2.174", "O1–N1 1.332 → 1.449", "Hf3–O1 2.207 → 2.112"], "columns": "atom | place at x = 0, in Å from the defect's middle | move to x = 1, in Å | moments at x = 0 and 1, in μB | Bader charges likewise", "nearest_atoms": ["N1 | 0.39 -1.49 -0.15 | 0.31 0.03 0.08 | 0.57 0.00 | 0.19 -0.21", "Y1 | -0.60 1.18 -0.92 | 0.02 -0.05 -0.02 | 0.01 0.00 | 2.25 2.26", "O1 | 0.65 -0.73 -1.21 | -0.08 -0.05 -0.13 | 0.17 0.00 | -0.86 -0.97", "O2 | 0.94 -2.71 -0.41 | -0.03 -0.14 -0.04 | 0.13 0.00 | -0.88 -0.95", "O3 | -1.30 2.56 -2.34 | 0.01 -0.01 0.00 | 0.00 0.00 | -1.40 -1.40", "O4 | 1.32 1.98 -0.42 | 0.00 0.00 0.00 | 0.00 0.00 | -1.39 -1.39", "O5 | -1.68 2.57 0.40 | 0.01 -0.01 -0.01 | 0.00 0.00 | -1.41 -1.41", "O6 | -1.95 -0.18 0.28 | 0.00 -0.01 -0.02 | 0.00 0.00 | -1.43 -1.43", "Hf1 | -1.08 -1.38 1.83 | 0.04 -0.01 -0.04 | 0.01 0.00 | 2.75 2.75", "O7 | -1.61 -0.12 -2.51 | -0.06 0.00 -0.02 | 0.00 0.00 | -1.41 -1.41", "Hf2 | 2.19 1.51 1.38 | 0.01 0.00 -0.01 | 0.00 0.00 | 2.72 2.72", "O8 | -0.10 -0.34 3.36 | 0.02 -0.01 -0.01 | 0.00 0.00 | -1.38 -1.38", "O9 | 0.68 -2.42 2.16 | -0.01 -0.05 0.03 | 0.01 0.00 | -1.35 -1.34", "O10 | -1.72 -2.78 0.38 | 0.01 0.01 -0.02 | 0.02 0.00 | -1.39 -1.40", "Hf3 | 2.67 -1.60 -1.36 | -0.14 0.05 0.08 | 0.02 0.00 | 2.74 2.71", "Hf4 | -0.68 -4.30 -0.83 | 0.01 0.01 0.00 | 0.02 0.00 | 2.76 2.76", "Hf5 | 1.94 -3.83 1.42 | -0.01 0.00 -0.03 | 0.01 0.00 | 2.78 2.78", "Hf6 | -0.15 -1.28 -3.50 | 0.01 0.00 0.03 | 0.01 0.00 | 2.77 2.77"]}, "curves_in_HSE06": {"columns": "x | Q in u½Å | the cell's energy in eV above its own minimum, of N_O–Y_Hf(+3) | of N_O–Y_Hf(+2). Brackets mark a point that the curve leaves out, as one charge's electrons are changing their state there or before it, and a dash one that wasn't obtained.", "points": ["-1.31 | -4.32 | 2.620 | (4.669)", "-1.00 | -3.31 | 1.434 | (3.567)", "-0.69 | -2.28 | 0.632 | 2.763", "-0.33 | -1.10 | 0.137 | 2.085", "0.00 | 0.00 | 0.000 | 1.493", "0.25 | 0.82 | 0.077 | 1.001", "0.50 | 1.65 | 0.324 | 0.517", "0.75 | 2.47 | 0.777 | 0.147", "1.00 | 3.30 | 1.468 | 0.000", "1.25 | 4.13 | (2.375) | 0.178", "1.46 | 4.80 | – | 0.619", "1.67 | 5.51 | – | 1.415", "1.89 | 6.24 | – | 2.612"]}, "host_crystal": {"primitive_cell_Å": ["5.1136 0.0000 -0.0068", "0.0000 5.1816 0.0000", "-0.8647 0.0000 5.2237"], "supercell_matrix": [[-1, 2, -1], [1, 2, 1], [2, -1, -1]], "nearest_image_Å": 12.4, "means_over_directions_in_r²SCAN": {"optical_permittivity": 4.55, "static_permittivity": 17.6, "mean_longitudinal_optical_phonon_meV": 83}, "masses_of_one_band_and_valley_in_HSE06": {"electron": {"density_of_states": 1.6, "harmonic_mean": 1.3}, "hole": {"density_of_states": 3.1, "harmonic_mean": 2.7}}}, "notes_on_the_results": {"notes_with_values_in_HSE06_unless_they_name_another_method": ["In N_O–Y_Hf(+3), N has left its site.", "This N_O–Y_Hf(+2) lies 0.31 eV above the lowest that was found at that charge, and so is metastable. The level between the two charges' lowest states is at 1.54 eV from the valence band's edge.", "In N_O–Y_Hf(+2), N has left its site.", "In HSE06, DD-r²SCAN, HISS and r²SCAN the level stops moving along the line before it reaches the conduction band. An excited state, which an extended curve may follow, or other motions could still take it there, so this doesn't show that electrons are captured slowly."]}, "run_times": ["HSE06 relaxation and search for lower electronic states in our DFT code, 4 runs (144 atoms): 32 to 45 s each on one H100.", "HSE06 in our DFT code: both charges' relaxations, the points of both curves, and the searches for lower electronic states (144 atoms): 249 s on one H100.", "HSE06 relaxation of the perfect supercell, and band edges in the primitive cell, in our DFT code (144 atoms): 19 s on one H200.", "HSE06 electron–phonon couplings with the band edges in our DFT code (144 atoms): 155 s on one H100.", "DD-r²SCAN in our DFT code: both charges' relaxations, the points of both curves, and the searches for lower electronic states (144 atoms): 306 s on one H100.", "DD-r²SCAN relaxation of the perfect supercell, and band edges in the primitive cell, in our DFT code (144 atoms): 17 s on one H200.", "HISS in our DFT code: both charges' relaxations, the points of both curves, and the searches for lower electronic states (144 atoms): 286 s on one H100.", "HISS relaxation of the perfect supercell, and band edges in the primitive cell, in our DFT code (144 atoms): 49 s on one H200.", "r²SCAN in our DFT code: both charges' relaxations, the points of both curves, and the searches for lower electronic states (144 atoms): 1,186 s on 32 vCPUs (Intel Xeon 6975P-C).", "r²SCAN relaxation of the perfect supercell, and band edges in the primitive cell, in our DFT code (144 atoms): 20 s on 32 vCPUs (AMD EPYC)."]}